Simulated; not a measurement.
{"what": "the O 1s XPS line, atom by atom", "series": ["the O 1s line in this stack, by the atom's bonds and depth, with typical atoms of the commonest and the most unlike bondings", "the core lines of monoclinic HfO₂(010) between electrodes, by the electrode", "the O 1s line of O in each bonding at an interface, from that of the monoclinic HfO₂(010) there, by the stack"], "stack": "monoclinic HfO₂(010) between TiN(001) electrodes with 3.7 more O per nm²", "model": "The clean cell has 296 atoms and an area of 107 Å², with sides of 10.6 and 10.7 Å. It repeats the electrode and the oxide with no vacuum, so it's a shorted capacitor with two interfaces, whose outer planes of metal are 21.8 Å apart. The electrode is 5 atomic planes of rock-salt TiN(001). It's strained by +2.5% and −3.0% in the plane, to fit the oxide, which has r²SCAN's lattice. The oxide has 4 O atoms beyond its formula for each interface. From interface 1 to 2, its planes of 8 cations have 12, 16, 16, 16, 16, 16, 16 and 12 O atoms before, between and after them. The learned potential PET-MAD annealed its faces from 2200 K, with springs that kept the electrode whole and the layers from mixing. r²SCAN took the lowest of 3 such stacks, tried 14 local disturbances on it (none of the last round lowered it by over 0.06 eV), and relaxed its atoms and period. It is one model, and a real interface has many structures. ", "method": "XPS binding energies by ΔSCF in VASP 6.6.1, with plane waves to 420 eV and PAW potentials, in the meta-GGA r²SCAN, the meta-GGA LAK and the GGA PBEsol, each self-consistent. A binding energy is the total energy with one core electron taken from one atom, less the ground state's, with the atoms held. The valence electrons relax about the hole. The hole is spherical and has no spin, and the other core electrons are frozen, so there are no multiplets, spin–orbit splittings, satellites or widths. The structures were relaxed beforehand in our DFT code's r²SCAN. The runs have the one k-point (¼, ¼, 0), 0.2 eV of Gaussian smearing and no spin. The electron goes to the Fermi level, so the cell stays neutral. The hole's periodic images are removed by this study's own model of a Gaussian charge between grounded plates, with the oxide's calculated optical permittivity. The metal's electrons screen the hole, partly on its own atom, whose gain is counted in the bands within about 1 eV of the Fermi level. Holes are made only in the metal and within about 5.5 Å of it, since in so small a cell a further one and its images can pull the oxide's conduction band down to the Fermi level. The PAW files are Hf_sv_GW, N, O and Ti_sv. Where mixing didn't settle, a run went on by direct minimisation, and any error from FEXCP is that first try's.", "known_errors": "Against measurements, this study's HSE06 values (r²SCAN's at metals) were off on average by 0.32 eV (28.4%) in 55 shifts of atoms at interfaces or defects (with the right sign in 50 of the 51 of 0.3 eV or more), 0.33 eV (12.1%) in 16 shifts between layers (with the right sign in 16 of the 16 of 0.3 eV or more) and 0.42 eV (42% of a typical shift of 1 eV) in 38 lines counted from another element's or from a metal's Fermi level. Our marks are 25% with nine right signs in ten for each of the first two groups, and 0.5 eV for the third. By those, the first misses. Without GeO₂'s values, whose miss led us to change Ge's PAW file, the first group was 0.29 eV (26.6%) off, and the first misses. 49 more measured values have no calculated one. A measured peak's assignment to a bonding is itself often inferred, and some were measured on another shell, as Ga's and Ge's 3d. Of the shifts in the first two groups, O's 12 were 0.50 eV (32.1%) off. As a test of the frozen core, HSE06's shifts between gas molecules were set against all-electron ΔSCF in PySCF: O 1s was, on average over 15 shifts, 0.02 eV (1%) off. The oxide's binding energies include this model's interface dipole, and are probably too high: against 18 measurements, such stacks' barriers for electrons in our DFT code's HSE06 were 0.8 eV off on average (25%) with oxidised interfaces and 1.3 eV (42%) with stoichiometric ones, mostly too low. In r²SCAN, in two stacks on Ru, a 4 × 4 mesh of k-points lowered the metal's line by 0.12 to 0.13 eV, which can be most of a metal atom's shift, and six of the oxide's by up to 0.06 eV (6% of a shift of 1 eV). In four stacks, twice the area moved eight of the oxide's lines by −0.07 to +0.12 eV. It raised most those whose hole draws part of an electron into the oxide, as happens where the barrier is low. ", "conventions": "A shift is positive where the binding energy is higher, and counts from a layer's mean line in the clean stack: O 1s from that of the monoclinic HfO₂(010). A mean line is that of the layer's regular inner atoms, with their mean initial state and the mean screening of up to three of them. In the oxide they are those 3 to 5.5 Å from the metal, which screens them more than it would a thick film, and so unevenly that this zero is uncertain by a few tenths of an eV. A shift's initial-state part is that of the core's Kohn–Sham level in the ground state, and its final-state part is the rest, which comes from how the hole is screened. Each binding energy is calculated as a difference from the same line in a gas, and put on an absolute scale by the measured O 1s at 539.9 eV in H₂O (as given in Huang, J. Chem. Theory Comput., 20, 7990, 2024). A shift uses no measured value. Bader charges are our DFT code's, in r²SCAN, without the hole. Atoms keep their numbers in the clean stack. A depth counts from the plane that divides two layers, which an interface's own atoms can lie on either side of.", "mean_lines": [{"line": "O 1s", "layer": "monoclinic HfO₂(010)", "inner_atoms": 32, "of_which_a_hole_counts_in_the_mean": 3, "shift_eV": "the zero", "O 1s binding energy from the Fermi level, eV": {"r²SCAN": 530.87, "LAK": 530.89, "PBEsol": 530.91}, "standard_deviation_of_their_initial_state_shifts_in_PBEsol_eV": 0.19, "part of the line that is screening by the other layers, in the continuum model, eV": -0.27}], "atoms_with_a_hole": [{"atom": "O123", "place": "2.0 Å into the monoclinic HfO₂(010) from the electrode's outer plane at interface 1", "bonds_angstrom": {"Ti118": 1.978, "Hf130": 2.046, "Hf135": 2.204}, "bond_angles_degrees": [104, 112, 139], "bader_charge": -1.32, "O 1s shift, eV": {"r²SCAN": -0.47, "LAK": -0.45, "PBEsol": -0.47}, "parts_of_PBEsol's_shift_eV": {"initial_state": 0.02, "final_state": -0.49}, "O 1s binding energy from the Fermi level, eV": {"r²SCAN": 530.4, "LAK": 530.44, "PBEsol": 530.44}, "its_gain_of_electrons_with_the_hole_in_r²SCAN": 0.0}, {"atom": "O139", "place": "4.3 Å into the monoclinic HfO₂(010) from the electrode's outer plane at interface 1", "bonds_angstrom": {"Hf155": 2.002, "Hf131": 2.008, "Hf135": 2.18}, "bond_angles_degrees": [103, 107, 144], "bader_charge": -1.32, "O 1s shift, eV": {"r²SCAN": -0.31, "LAK": -0.31, "PBEsol": -0.29}, "parts_of_PBEsol's_shift_eV": {"initial_state": -0.33, "final_state": 0.04}, "O 1s binding energy from the Fermi level, eV": {"r²SCAN": 530.57, "LAK": 530.58, "PBEsol": 530.62}, "its_gain_of_electrons_with_the_hole_in_r²SCAN": 0.0}, {"atom": "O258", "place": "4.6 Å into the monoclinic HfO₂(010) from the electrode's outer plane at interface 2", "bonds_angstrom": {"Hf250": 2.093, "Hf273": 2.096, "Hf254": 2.163, "Hf278": 2.499}, "bader_charge": -1.38, "O 1s shift, eV": {"r²SCAN": 0.06, "LAK": 0.05, "PBEsol": 0.06}, "parts_of_PBEsol's_shift_eV": {"initial_state": 0.04, "final_state": 0.02}, "O 1s binding energy from the Fermi level, eV": {"r²SCAN": 530.94, "LAK": 530.94, "PBEsol": 530.97}, "its_gain_of_electrons_with_the_hole_in_r²SCAN": 0.0}, {"atom": "O268", "place": "4.3 Å into the monoclinic HfO₂(010) from the electrode's outer plane at interface 2", "bonds_angstrom": {"Hf254": 2.154, "Hf273": 2.163, "Hf280": 2.249, "Hf251": 2.405}, "bader_charge": -1.39, "O 1s shift, eV": {"r²SCAN": 0.25, "LAK": 0.26, "PBEsol": 0.24}, "parts_of_PBEsol's_shift_eV": {"initial_state": 0.31, "final_state": -0.07}, "O 1s binding energy from the Fermi level, eV": {"r²SCAN": 531.13, "LAK": 531.15, "PBEsol": 531.15}, "its_gain_of_electrons_with_the_hole_in_r²SCAN": 0.0}, {"atom": "O286", "place": "1.9 Å into the monoclinic HfO₂(010) from the electrode's outer plane at interface 2", "bonds_angstrom": {"Ti16": 1.817, "Hf280": 1.95}, "bond_angles_degrees": [119], "bader_charge": -1.2, "O 1s shift, eV": {"r²SCAN": -0.9, "LAK": -0.89, "PBEsol": -0.89}, "parts_of_PBEsol's_shift_eV": {"initial_state": -0.22, "final_state": -0.67}, "O 1s binding energy from the Fermi level, eV": {"r²SCAN": 529.97, "LAK": 530.0, "PBEsol": 530.02}, "its_gain_of_electrons_with_the_hole_in_r²SCAN": 0.0}], "agreement_of_the_functionals_on_those_shifts": {"margin": 0.1, "all methods": {"on_each_atom's_sign": {"agree": 4, "disagree": 0, "too_close_to_tell": 1}, "on_each_pair's_order": {"agree": 10, "disagree": 0}}, "LAK against r²SCAN": {"on_each_atom's_sign": {"agree": 4, "disagree": 0, "too_close_to_tell": 1}, "on_each_pair's_order": {"agree": 10, "disagree": 0}, "mean_difference": 0.006, "mean_absolute_difference_as_percent_of_the_mean_size": 2.5, "mean_absolute_difference_in_changes_between_atoms_as_percent_of_their_mean_size": 2.5}, "PBEsol against r²SCAN": {"on_each_atom's_sign": {"agree": 4, "disagree": 0, "too_close_to_tell": 1}, "on_each_pair's_order": {"agree": 10, "disagree": 0}, "mean_difference": 0.004, "mean_absolute_difference_as_percent_of_the_mean_size": 2.0, "mean_absolute_difference_in_changes_between_atoms_as_percent_of_their_mean_size": 2.5}}, "PBEsol's initial-state shifts of all the O atoms, with no hole": [{"layer": "monoclinic HfO₂(010)", "bonded_to": "three Hf", "atoms": 48, "mean_eV": -0.2, "range_eV": [-0.35, 0.14]}, {"layer": "monoclinic HfO₂(010)", "bonded_to": "four Hf", "atoms": 48, "mean_eV": 0.22, "range_eV": [-0.05, 0.35]}, {"layer": "monoclinic HfO₂(010)", "bonded_to": "two Hf and one Ti", "atoms": 20, "mean_eV": 0.01, "range_eV": [-0.15, 0.17]}, {"layer": "monoclinic HfO₂(010)", "bonded_to": "one Hf and one Ti", "atoms": 4, "mean_eV": -0.23, "range_eV": [-0.25, -0.22]}], "median minutes for one hole on 32 CPUs, with each functional starting from the last one's orbitals": {"PBEsol": 13.2, "r²SCAN": 9.2, "LAK": 16.6}, "run_times": ["single points of the ground state in VASP, in PBEsol, then r²SCAN, then LAK (296 atoms): 3,055 s on 32 vCPUs (AMD EPYC).", "single points with a core hole in VASP, in PBEsol, then r²SCAN, then LAK, 5 runs (296 atoms): 1,651 to 3,565 s each on 32 vCPUs (AMD EPYC)."]}